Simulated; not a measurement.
{"formula": "Sr2N2Br", "space_group": "C2/c", "property": "electric field gradients and quadrupole couplings", "method": {"name": "r²SCAN", "program": "dft", "known_error": "In our tests on 74 crystals, none a known magnet or with a U, 83 quadrupole couplings lay typically 10% from the measured ones, but small ones can be far off, and in four salts with nearly degenerate d orbitals Fe's Mössbauer splittings were mostly 1.6 to 3 times too large."}, "notes": ["The gradients are for atoms at rest. Vzz is the tensor's principal value of largest size. A coupling is the size of eQVzz/h, for the isotope's tabulated quadrupole moment Q (Stone, IAEA, INDC(NDS)-0833, 2021).", "The remaining notes are on the crystal's structure and ground state.", "r²SCAN can choose the wrong magnetic order, or give one to a crystal that really has none."], "caution": "The crystal's structure or ground state is in some doubt; see the notes after the results.", "structure": {"cell": {"a": 15.155, "b": 4.166, "c": 6.89, "beta": 102.01}, "sites": [["Sr", "8f", 0.1528, 0.2054, 0.16], ["N", "8f", 0.2234, 0.3592, 0.5272], ["Br", "4e", 0, 0.7311, 0.25]], "relaxed_in": "r²SCAN", "starting_structure": "a calculated one from the Alexandria database"}, "values": {"sites": {"Sr": {"Vzz_1e21_V_per_m2": 3.73, "asymmetry": 0.65, "isotope": "87Sr", "quadrupole_coupling_size_MHz": 27.5, "highest_NQR_line_MHz": 4.42}, "N": {"Vzz_1e21_V_per_m2": -6.97, "asymmetry": 0.19, "isotope": "14N", "quadrupole_coupling_size_MHz": 3.45, "highest_NQR_line_MHz": 2.75}, "Br": {"Vzz_1e21_V_per_m2": 4.31, "asymmetry": 0.65, "Vzz_axis": "at 45° to its shortest bond (to Sr)", "isotope": "79Br", "quadrupole_coupling_size_MHz": 32.2, "highest_NQR_line_MHz": 17.2}}}, "ground_state": {"method": "r²SCAN", "program": "dft", "energy_above_hull_meV_per_atom": 3, "magnetic_order": "antiferromagnetic"}, "notes_on_the_results": {"notes": ["By Löwdin's projections, Br's p orbital along the axis of Vzz holds 1.76 electrons, and the two across it 1.81 each on average. These counts move charge from anions to cations, so they compare only between sites with like neighbours, and to about 0.03 electron. In our tests an imbalance of under 0.2 electron followed the gradient poorly.", "The gradients are those of the magnetic state, whose order, uneven filling of the orbitals or slight distortion can give a site a gradient or an asymmetry that the structure's symmetry forbids. Where it makes a site's atoms differ, the largest is given. Vzz runs from +3.39 to +3.73 at Sr. An NQR line leaves out the hyperfine field of that order, which would split it.", "The remaining notes are on the crystal's structure and ground state.", "In its magnetic order, a distortion shifts atoms by up to 0.01 Å, which is averaged out in the structure that is given.", "In r²SCAN, a gap as narrow as this crystal's is often half the real one, or less."]}, "run_times": {"this_property": ["r²SCAN single point with electric field gradients (20 atoms, 280 k-points, spin-polarised): 3.0 min on 16 vCPUs (Intel Xeon).", "r²SCAN single point (20 atoms, 280 k-points, spin-polarised): 3.6 min on 16 vCPUs (Intel Xeon).", "Together these used 1.8 vCPU-hours."]}}